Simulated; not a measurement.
{"formula": "SrCrCoP2", "space_group": "I-4m2", "property": "magnetocrystalline anisotropy and orbital moments", "method": {"name": "r²SCAN with spin–orbit coupling, in the projected form, by second variation, summed by tetrahedra", "program": "dft", "known_error": "On 20 ferromagnetic metals in our tests, given their measured structures and orders, it had the measured easy direction for 16 and the anisotropy constant within a factor of two for 10, but another order can reverse its sign. r²SCAN has no unique form for spins that can tilt. On 60 random magnets with small cells, in the DFT code but with smearing, older PAW data and coarser k-meshes, the spin–orbit part in its multicollinear form, which we trust less, differed from the projected form's by a median of 21%, and had the other sign for 6. In the projected form, second variation came within 10% of self-consistent runs for 56 of the 58 of those that had both."}, "notes": ["In the calculated order, spins are opposed in all of the Co–Cr pairs at 2.74 Å and in none of the Co–Co pairs at 3.88 Å. The real crystal's pattern can be another.", "The anisotropy is for 0 K, and includes the dipolar energy. We haven't tested the orbital moments against measurements.", "The remaining notes are on the crystal's structure and ground state.", "r²SCAN can give a metal moments that are too large, or that the real one lacks, and can choose the wrong order."], "caution": "The crystal's structure or ground state is in some doubt; see the notes after the results.", "values": {"anisotropy_constant_MJ_per_m3": 0.1, "anisotropy_energy_meV_per_magnetic_atom": 0.028, "easy_axis": "c", "direction_is_clear_of_the_k_point_error": true, "orbital_moments_μB": {"spins along c": {"Co": 0.037, "P": 0.001}, "spins along a": {"Co": 0.035, "P": 0.002}}}, "structure": {"cell": {"a": 3.877, "c": 11.736}, "sites": [["Sr", "2a", 0, 0, 0], ["Cr", "2c", 0, 0.5, 0.25], ["Co", "2d", 0, 0.5, 0.75], ["P", "4e", 0, 0, 0.352]], "relaxed_in": "r²SCAN", "starting_structure": "a calculated one from the Alexandria database"}, "ground_state": {"method": "r²SCAN", "program": "dft", "energy_above_hull_meV_per_atom": 0, "magnetic_order": "antiferromagnetic", "kind_of_order_is_decided_in_this_method": false}, "notes_on_the_results": {"notes": ["Spin–orbit coupling is added to the collinear state by second variation. In r²SCAN the spin moments within atomic spheres are Cr ±2.35, Co ±0.90, P ±0.09 μB. The magnetic atoms are taken to be those of Cr and Co.", "The easy axis is c. Spins at right angles to it, along a, cost 0.0278 meV per magnetic atom more, so K = 0.101 MJ/m³, to within about 0.023 from the k-points and how they are summed.", "In meV per magnetic atom, the energy along a less that along c is made of +0.0315 from spin–orbit coupling in second variation with smearing, −0.0066 from removing the smearing and +0.0029 from the dipolar fields between the atoms (without a sample's shape). Half the change in each element's spin–orbit energy is Sr +0.0032, Cr +0.0678, Co −0.0418, P +0.0032. That splits what two elements cause together equally between them, and would add up to the first part if second order were exact.", "Orbital moments are means over a site's atoms, projected on orthogonalised (Löwdin) atomic orbitals, in second variation, and positive where parallel to the atom's spin.", "The dipolar part is summed over the spin density of the run without spin–orbit coupling. It leaves out each atom's field on itself, taking an atom to be all the points that lie nearest to it. With touching spheres as the atoms, it would be +0.0050 meV per magnetic atom, in place of +0.0029.", "In its projected form, r²SCAN sees the spin density only along the direction that is being tested, so a tilt of the spins away from that direction has no exchange field.", "The finest k-mesh has 1,600 points. The directions' energies are summed on it by tetrahedra, which have no smearing but converge more slowly with the k-mesh. The density, the spin and orbital moments and the elements' shares have a Gaussian smearing of 0.1 eV. The PAW data and the cutoff, of 561 eV, are the defaults of the DFT code.", "The remaining notes are on the crystal's structure and ground state.", "The magnetic order is undecided, since the lowest states are too close to rank with confidence."]}, "run_times": {"this_property": ["r²SCAN single point (10 atoms, 200 k-points, spin-polarised): 35 s on 4 vCPUs (Intel Xeon).", "NumPy and SciPy, dipolar sum over the spin density: 6 s on 4 vCPUs (Intel Xeon).", "r²SCAN single point with force-theorem magnetic anisotropy, continued from the converged state (10 atoms, 200 k-points, 1,600-point k-mesh for the non-self-consistent bands, spin-polarised): 6.8 min on 4 vCPUs (Intel Xeon).", "Together these used 30 vCPU-minutes."]}}